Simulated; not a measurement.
{"formula": "La4MnOSe6", "space_group": "P6_3mc", "property": "altermagnetism and spin splitting", "method": {"name": "r²SCAN", "program": "dft", "known_error": "Its classing of a given order agreed with a second analysis for all 137 antiferromagnets in our tests, and r²SCAN overstated the largest splitting by 40% in the one metal that we set against photoemission (Yang et al., arXiv:2405.12575)."}, "notes": ["A mean splitting is over a k-mesh with points where symmetry allows no splitting, which in our tests made it typically 5% too low, and can hide most of a small one.", "The search can miss an order that alternates from cell to cell, which would be no altermagnet. In our tests on 166 altermagnets that such a search had put below all other sorts of order, a missed one cut that lead by over 25% in a quarter of them, and lay below the altermagnet in two.", "The remaining notes are on the crystal's structure and ground state.", "r²SCAN can choose the wrong magnetic order, or give one to a crystal that really has none."], "caution": "The crystal's structure or ground state is in some doubt; see the notes after the results.", "structure": {"cell": {"a": 9.814, "c": 7.114}, "sites": [["La", "2b", "1/3", "2/3", 0], ["La", "6c", 0.1999, 0.8001, 0.4524], ["Mn", "2a", 0, 0, 0.2789], ["O", "2b", "1/3", "2/3", 0.3362], ["Se", "6c", 0.1247, 0.8753, 0.0552], ["Se", "6c", 0.47, 0.53, 0.7373]], "relaxed_in": "r²SCAN", "starting_structure": "a measured one from the Crystallography Open Database"}, "values": {"is_altermagnet": true, "largest_spin_moment_within_a_sphere_μB": 4.35, "wave_type": "g", "mean_splitting_in_the_top_1_eV_of_filled_states_eV": 0.011, "mean_splitting_in_the_bottom_1_eV_of_empty_states_eV": 0.003, "largest_splitting_in_those_filled_states_eV": 0.104, "is_clearly_below_other_sorts_of_order": false, "best_other_order_less_best_altermagnet_meV_per_magnetic_atom": 0.1}, "ground_state": {"method": "r²SCAN", "program": "dft", "energy_above_hull_meV_per_atom": 5, "magnetic_order": "antiferromagnetic"}, "notes_on_the_results": {"notes": ["In the calculated order, spins are opposed in all of the Mn–Mn pairs at 3.56 Å. The real crystal's pattern can be another.", "It is an altermagnet, of g-wave type. No translation or inversion takes one spin's atoms to the other's, but a sixfold screw rotation does. So the two spins' bands are split, with a sign that changes across four surfaces through Γ. Of the orders that were searched, the best that isn't an altermagnet lies within 0.5 meV per Mn of it, which is too close to rank. That compares the best order of each sort on the structure and k-points of the search's rougher runs, and so leaves out what each gains by relaxing. Some planes of its magnetic atoms lie 8.5 Å apart, and with the spins reversed in every other period across those it would be no altermagnet. With no atom moved, that order lies within 0.5 meV per Mn of it, which is too close to rank. The energy that is given for the best other order counts that one too.", "The splittings leave out spin–orbit coupling, and are between each band and the same band of the other spin at its k-point. The largest splitting found in the top 1 eV of the filled states is 0.10 eV, between −0.30 and −0.19 eV from the valence top, at a point near k = (0.3, 0, 0.33). Bands are paired in order of energy, which understates a splitting where they cross. Here k is in the reciprocal axes of the conventional cell.", "The remaining notes are on the crystal's structure and ground state.", "Without a U, the gap in r²SCAN of a compound with moments on an open d shell can be several times too narrow."]}, "run_times": {"this_property": ["r²SCAN single point, 2 runs (spin-polarised): 37 s (24 atoms, 4×4×4 k-mesh) and 58 s (48 atoms, 32 k-points) on 16 vCPUs (AMD EPYC)."]}}